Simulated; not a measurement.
{"formula": "Sr3Pd2In9", "space_group": "Immm", "property": "electric field gradients and quadrupole couplings", "method": {"name": "r²SCAN", "program": "our DFT code", "known_error": "In our tests on 74 crystals, 83 quadrupole couplings of various elements lay typically 10% from the measured ones, and within 25% four times in five, though small ones can be far off."}, "notes": ["The gradients are for atoms at rest. Vzz is the tensor's principal value of largest size. A coupling is the size of eQVzz/h, for the isotope's tabulated quadrupole moment Q (Stone, IAEA, INDC(NDS)-0833, 2021). A site's number counts its element's sites in the structure's order.", "Spin–orbit coupling is left out, which can move the gradients at and beside In. In our tests it moved some heavy elements' by next to nothing, and Bi's in Bi₂Se₃ by over half.", "The gradient at Pd is what is left of large parts that cancel. In our repeats of gradients over 0.3 × 10²¹ V/m² that passed our other checks, our DFT code's and VASP's sizes differed by over a quarter at 3 of 36 sites of Pd and 12 of 55 of Pt."], "caution": "Some of these results are doubtful; see the notes after them.", "values": {"sites": {"Sr1": {"Vzz_1e21_V_per_m2": 1.07, "asymmetry": 0.82, "isotope": "87Sr", "quadrupole_coupling_size_MHz": 7.86, "highest_NQR_line_MHz": 1.23}, "Sr2": {"Vzz_1e21_V_per_m2": 1.49, "asymmetry": 0.38, "isotope": "87Sr", "quadrupole_coupling_size_MHz": 11.0, "highest_NQR_line_MHz": 1.82}, "Pd": {"Vzz_1e21_V_per_m2": -2.17, "asymmetry": 0.67, "isotope": "105Pd", "quadrupole_coupling_size_MHz": 34.6, "highest_NQR_line_MHz": 9.67}, "In1": {"Vzz_1e21_V_per_m2": -3.13, "asymmetry": 0.65, "Vzz_axis": "along c", "isotope": "115In", "quadrupole_coupling_size_MHz": 58.4, "highest_NQR_line_MHz": 9.39}, "In2": {"Vzz_1e21_V_per_m2": 7.91, "asymmetry": 0.07, "Vzz_axis": "at 72° to its shortest bond (to In)", "isotope": "115In", "quadrupole_coupling_size_MHz": 148, "highest_NQR_line_MHz": 24.6}, "In3": {"Vzz_1e21_V_per_m2": 6.01, "asymmetry": 0.52, "Vzz_axis": "at 89° to its shortest bond (to Pd)", "isotope": "115In", "quadrupole_coupling_size_MHz": 112, "highest_NQR_line_MHz": 18.3}}}, "structure": {"cell": {"a": 4.749, "b": 11.008, "c": 13.665}, "sites": [["Sr", "2a", 0, 0, 0], ["Sr", "4i", 0, 0, 0.3114], ["Pd", "4h", 0, 0.2054, 0.5], ["In", "2d", 0.5, 0, 0.5], ["In", "8l", 0, 0.2824, 0.1266], ["In", "8l", 0, 0.3649, 0.3407]], "relaxed_in": "r²SCAN", "starting_structure": "a calculated one from the Alexandria database"}, "ground_state": {"method": "r²SCAN", "program": "our DFT code", "energy_above_hull_meV_per_atom": 46, "magnetic_order": "none"}, "notes_on_the_results": {"notes": ["At In1, a coarser mesh of k-points changes the gradient by 6%.", "By Löwdin's projections, In1's p orbital along the axis of Vzz holds 0.71 electrons, and the two across it 0.72 each on average; In2's p orbital along the axis of Vzz holds 0.62 electrons, and the two across it 0.75 each on average; In3's p orbital along the axis of Vzz holds 0.67 electrons, and the two across it 0.74 each on average. These counts move charge from anions to cations, so they compare only between sites with like neighbours, and to about 0.03 electron. In our tests an imbalance of under 0.2 electron followed the gradient poorly.", "At Sr1, Sr2 and Pd, a coarser mesh of k-points may change the gradient by up to a quarter, or by 0.04 × 10²¹ V/m² where it is small.", "Where the asymmetry is near 1, Vzz's sign and axis say little."]}, "run_times": {"this_property": ["Our DFT code, r²SCAN single point with electric field gradients, 2 runs (14 atoms): 12 s (288 k-points) and 25 s (640 k-points) on 16 vCPUs (Intel Xeon).", "Our DFT code, r²SCAN single point (14 atoms, 288 k-points): 10 s on 16 vCPUs (AMD EPYC).", "Together these used 13 vCPU-minutes."]}}